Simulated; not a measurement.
{"formula": "C22H30MgO10", "space_group": "P-1", "property": "electric field gradients and quadrupole couplings", "method": {"name": "r²SCAN+rVV10", "program": "dft", "known_error": "In our tests on 74 crystals, 83 quadrupole couplings of various elements lay typically 10% from the measured ones, and within 25% four times in five, though small ones can be far off."}, "notes": ["The gradients are for atoms at rest. Vzz is the tensor's principal value of largest size. A coupling is the size of eQVzz/h, for the isotope's tabulated quadrupole moment Q (Stone, IAEA, INDC(NDS)-0833, 2021). A site's number counts its element's sites in the structure's order.", "Our tests had no ²H. Where water or a CH₃, NH₃ or NH₄ group turns, a measured coupling is an average, and can be far smaller.", "The remaining notes are on the crystal's structure and ground state.", "In a crystal of molecules, the gap in r²SCAN+rVV10 was typically 35 to 45% narrower than by G₀W₀ in our tests."], "caution": "Some of these results are doubtful; see the notes after them.", "structure": {"cell": {"a": 8.09, "b": 8.243, "c": 9.313, "alpha": 100.71, "beta": 90.97, "gamma": 114.49}, "sites": [["Mg", "1a", 0, 0, 0], ["H", "2i", 0.0092, 0.683, 0.4931], ["H", "2i", 0.0117, 0.1545, 0.5987], ["H", "2i", 0.0296, 0.2239, 0.2594], ["H", "2i", 0.1047, 0.5879, 0.8846], ["H", "2i", 0.167, 0.9338, 0.7596], ["H", "2i", 0.1461, 0.5849, 0.6985], ["H", "2i", 0.2068, 0.875, 0.4695], ["H", "2i", 0.2085, 0.45, 0.7956], ["H", "2i", 0.3119, 0.1915, 0.5938], ["H", "2i", 0.3933, 0.3121, 0.874], ["H", "2i", 0.3769, 0.5964, 0.05], ["H", "2i", 0.4428, 0.4758, 0.1599], ["H", "2i", 0.5118, 0.7863, 0.522], ["H", "2i", 0.4693, 0.4107, 0.5753], ["H", "2i", 0.4805, 0.8243, 0.8557], ["C", "2i", 0.0719, 0.7742, 0.419], ["C", "2i", 0.0793, 0.658, 0.2687], ["C", "2i", 0.1067, 0.5016, 0.7811], ["C", "2i", 0.1333, 0.7913, 0.1657], ["C", "2i", 0.2251, 0.5959, 0.3003], ["C", "2i", 0.319, 0.9244, 0.1813], ["C", "2i", 0.3725, 0.0849, 0.1241], ["C", "2i", 0.4236, 0.7141, 0.2876], ["C", "2i", 0.4608, 0.902, 0.2595], ["C", "2i", 0.4538, 0.2745, 0.5809], ["C", "2i", 0.4657, 0.6117, 0.1461], ["O", "2i", 0.0094, 0.7879, 0.0824], ["O", "2i", 0.0439, 0.9029, 0.7889], ["O", "2i", 0.186, 0.451, 0.3374], ["O", "2i", 0.272, 0.1325, 0.0564], ["O", "2i", 0.3834, 0.9736, 0.7062]], "relaxed_in": "r²SCAN+rVV10", "starting_structure": "a measured one from the Crystallography Open Database"}, "values": {"sites": {"Mg": {"Vzz_1e21_V_per_m2": -1.12, "asymmetry": 0.62, "Vzz_axis": "at 27° to its shortest bond (to O)", "isotope": "25Mg", "quadrupole_coupling_size_MHz": 5.4, "highest_NQR_line_MHz": 1.52}, "H1": {"Vzz_1e21_V_per_m2": 2.73, "asymmetry": 0.05, "isotope": "2H", "quadrupole_coupling_size_MHz": 0.189, "highest_NQR_line_MHz": 0.144}, "H2": {"Vzz_1e21_V_per_m2": 2.77, "asymmetry": 0.04, "isotope": "2H", "quadrupole_coupling_size_MHz": 0.192, "highest_NQR_line_MHz": 0.146}, "H3": {"Vzz_1e21_V_per_m2": 3.66, "asymmetry": 0.13, "isotope": "2H", "quadrupole_coupling_size_MHz": 0.253, "highest_NQR_line_MHz": 0.198}, "H4": {"Vzz_1e21_V_per_m2": 2.8, "asymmetry": 0.04, "isotope": "2H", "quadrupole_coupling_size_MHz": 0.193, "highest_NQR_line_MHz": 0.147}, "H5": {"Vzz_1e21_V_per_m2": 3.51, "asymmetry": 0.14, "isotope": "2H", "quadrupole_coupling_size_MHz": 0.243, "highest_NQR_line_MHz": 0.19}, "H6": {"Vzz_1e21_V_per_m2": 2.81, "asymmetry": 0.03, "isotope": "2H", "quadrupole_coupling_size_MHz": 0.194, "highest_NQR_line_MHz": 0.147}, "H7": {"Vzz_1e21_V_per_m2": 2.74, "asymmetry": 0.06, "isotope": "2H", "quadrupole_coupling_size_MHz": 0.19, "highest_NQR_line_MHz": 0.145}, "H8": {"Vzz_1e21_V_per_m2": 2.84, "asymmetry": 0.04, "isotope": "2H", "quadrupole_coupling_size_MHz": 0.196, "highest_NQR_line_MHz": 0.149}, "H9": {"Vzz_1e21_V_per_m2": 2.85, "asymmetry": 0.03, "isotope": "2H", "quadrupole_coupling_size_MHz": 0.197, "highest_NQR_line_MHz": 0.149}, "H10": {"Vzz_1e21_V_per_m2": 2.74, "asymmetry": 0.05, "isotope": "2H", "quadrupole_coupling_size_MHz": 0.189, "highest_NQR_line_MHz": 0.144}, "H11": {"Vzz_1e21_V_per_m2": 2.78, "asymmetry": 0.05, "isotope": "2H", "quadrupole_coupling_size_MHz": 0.192, "highest_NQR_line_MHz": 0.147}, "H12": {"Vzz_1e21_V_per_m2": 2.77, "asymmetry": 0.04, "isotope": "2H", "quadrupole_coupling_size_MHz": 0.191, "highest_NQR_line_MHz": 0.145}, "H13": {"Vzz_1e21_V_per_m2": 2.76, "asymmetry": 0.04, "isotope": "2H", "quadrupole_coupling_size_MHz": 0.191, "highest_NQR_line_MHz": 0.145}, "H14": {"Vzz_1e21_V_per_m2": 2.85, "asymmetry": 0.03, "isotope": "2H", "quadrupole_coupling_size_MHz": 0.197, "highest_NQR_line_MHz": 0.149}, "H15": {"Vzz_1e21_V_per_m2": 2.52, "asymmetry": 0.03, "isotope": "2H", "quadrupole_coupling_size_MHz": 0.174, "highest_NQR_line_MHz": 0.132}, "C1": {"Vzz_1e21_V_per_m2": 1.91, "asymmetry": 0.16}, "C2": {"Vzz_1e21_V_per_m2": 0.44, "asymmetry": 0.61}, "C3": {"Vzz_1e21_V_per_m2": 1.1, "asymmetry": 0.22}, "C4": {"Vzz_1e21_V_per_m2": 4.63, "asymmetry": 0.34}, "C5": {"Vzz_1e21_V_per_m2": 5.69, "asymmetry": 0.18}, "C6": {"Vzz_1e21_V_per_m2": 0.122, "asymmetry": 0.56}, "C7": {"Vzz_1e21_V_per_m2": 4.89, "asymmetry": 0.45}, "C8": {"Vzz_1e21_V_per_m2": -0.3, "asymmetry": 0.81}, "C9": {"Vzz_1e21_V_per_m2": 4.79, "asymmetry": 0.27}, "C10": {"Vzz_1e21_V_per_m2": 1.25, "asymmetry": 0.21}, "C11": {"Vzz_1e21_V_per_m2": 1.74, "asymmetry": 0.31}, "O1": {"Vzz_1e21_V_per_m2": -15.5, "asymmetry": 0.22, "isotope": "17O", "quadrupole_coupling_size_MHz": 9.6, "highest_NQR_line_MHz": 2.85}, "O2": {"Vzz_1e21_V_per_m2": -13.9, "asymmetry": 0.77, "isotope": "17O", "quadrupole_coupling_size_MHz": 8.57, "highest_NQR_line_MHz": 2.36}, "O3": {"Vzz_1e21_V_per_m2": -17.2, "asymmetry": 0.2, "isotope": "17O", "quadrupole_coupling_size_MHz": 10.6, "highest_NQR_line_MHz": 3.17}, "O4": {"Vzz_1e21_V_per_m2": -15.8, "asymmetry": 0.18, "isotope": "17O", "quadrupole_coupling_size_MHz": 9.77, "highest_NQR_line_MHz": 2.91}, "O5": {"Vzz_1e21_V_per_m2": -16.4, "asymmetry": 0.09, "isotope": "17O", "quadrupole_coupling_size_MHz": 10.2, "highest_NQR_line_MHz": 3.05}}}, "ground_state": {"method": "r²SCAN+rVV10", "program": "dft", "energy_above_hull_meV_per_atom": 152, "magnetic_order": "none"}, "notes_on_the_results": {"notes": ["Where the asymmetry is near 1, Vzz's sign and axis say little.", "The remaining notes are on the crystal's structure and ground state.", "Its volume ends 6% smaller than in the measured structure from which it began. The calculation leaves out thermal and zero-point expansion."]}, "run_times": {"this_property": ["r²SCAN+rVV10 single point with electric field gradients (63 atoms, 80 k-points): 22 s on 16 vCPUs (AMD EPYC)."]}}